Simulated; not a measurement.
{"material": "amorphous P₀.₆Ti₀.₄O₂.₃ on 4H-SiC", "family": "amorphous insulators on GaN and silicon carbide", "design": {"channel": "4H-SiC", "host": "P", "guest": "Ti", "share": 0.4, "nitrogen": 0}, "what": "one periodic stack of amorphous P₀.₆Ti₀.₄O₂.₃ and 4H-SiC(0001), with two interfaces", "formula": "Ti12C120H24O81P18Si120", "method": "Quenched from the melt with the learned potential PET-MAD, and partly relaxed in r²SCAN with the channel's inner planes held. The barriers use this stack's line-up, HSE06 edges for the channel, and dielectric-dependent PBE0 edges for the vibrating glass. The channel is two mirrored halves, whose backs are capped with hydrogen and face each other across a gap.", "check_against_measurements": {"summary": "Barriers for holes were compared with 18 photoemission values from three groups, mostly of simple oxides on GaN. A change of insulator within one group's values was 0.63 eV off, against 1.03 eV for predicting no change, but among the metal oxides alone it was hardly better than predicting no change. Barriers for electrons failed the same check (1.6 eV off, no better than no change), and oxynitrides, the interface's own dipole and the other properties are unchecked.", "properties": {"barrier for holes": {"bar": "missed, with an error in a change of 0.63 eV, where 0.5 was allowed and predicting no change gives 1.03", "least_change_taken_as_resolved": "0.65 eV"}}, "failed": {"barrier for electrons": "an error in a change of 1.63 eV, against a bar of 0.50 and 1.60 for predicting no change"}}, "caveats": ["The hybrid's gaps of these glasses can miss those of real films by about 2 eV either way. Silica's is 9.9 eV against a measured 8.9 (Afanas'ev and Stesmans, 2000), and MgO's barriers on GaN are 2.3 eV for holes and 0.1 for electrons, against a measured 1.2 and 2.8 (Supardan and colleagues, 2019)."], "caution": "Some of these results are doubtful; see the notes after them.", "quench_ps": 13.8, "barriers_ev": {"electrons": 0.587, "holes": 2.587}, "r2scan_gap_at_one_k_point_ev": 0.008, "largest_force_left_ev_angstrom": 0.043, "structure_from_learned_potential": {"lattice_angstrom": [[9.228, 5.328, 0.0], [-9.228, 5.328, 0.0], [0.0, 0.0, 48.918]], "sites_fractional": [["Si", 0.9942, 0.5031, 0.5629], ["Si", 0.1717, 0.8405, 0.5619], ["Si", 0.009, 0.0059, 0.5606], ["Si", 0.1704, 0.337, 0.5597], ["Si", 0.3354, 0.6652, 0.5609], ["Si", 0.3378, 0.1736, 0.5581], ["Si", 0.4999, 0.5034, 0.5596], ["Si", 0.669, 0.8395, 0.5599], ["Si", 0.5054, 0.0028, 0.5594], ["Si", 0.6691, 0.3374, 0.5589], ["Si", 0.8324, 0.6666, 0.5601], ["Si", 0.8328, 0.1673, 0.5595], ["C", 0.1668, 0.669, 0.5498], ["C", 0.3379, 0.0032, 0.5474], ["C", 0.1693, 0.1711, 0.5461], ["C", 0.3338, 0.5016, 0.5459], ["C", 0.5005, 0.8342, 0.547], ["C", 0.5036, 0.3387, 0.5464], ["C", 0.6682, 0.6719, 0.5478], ["C", 0.8387, 0.003, 0.5474], ["C", 0.6685, 0.1693, 0.5464], ["C", 0.8347, 0.5034, 0.5463], ["C", 0.0022, 0.8348, 0.5483], ["C", 0.0002, 0.3371, 0.5491], ["Si", 0.1661, 0.6669, 0.51], ["Si", 0.334, 0.9999, 0.5088], ["Si", 0.1668, 0.1675, 0.5084], ["Si", 0.3333, 0.5001, 0.5084], ["Si", 0.4997, 0.833, 0.5088], ["Si", 0.5006, 0.3345, 0.5084], ["Si", 0.6669, 0.6677, 0.509], ["Si", 0.8345, 0.0004, 0.5089], ["Si", 0.6668, 0.167, 0.5084], ["Si", 0.8341, 0.5008, 0.5086], ["Si", 0.0004, 0.8333, 0.5093], ["Si", 0.9998, 0.3345, 0.5095], ["C", 0.1667, 0.5, 0.496], ["C", 0.3333, 0.8333, 0.496], ["C", 0.1667, 1.0, 0.496], ["C", 0.3333, 0.3333, 0.496], ["C", 0.5, 0.6667, 0.496], ["C", 0.5, 0.1667, 0.496], ["C", 0.6667, 0.5, 0.496], ["C", 0.8333, 0.8333, 0.496], ["C", 0.6667, 1.0, 0.496], ["C", 0.8333, 0.3333, 0.496], ["C", 0.0, 0.6667, 0.496], ["C", 0.0, 0.1667, 0.496], ["Si", 0.1667, 0.5, 0.4573], ["Si", 0.3333, 0.8333, 0.4573], ["Si", 0.1667, 1.0, 0.4573], ["Si", 0.3333, 0.3333, 0.4573], ["Si", 0.5, 0.6667, 0.4573], ["Si", 0.5, 0.1667, 0.4573], ["Si", 0.6667, 0.5, 0.4573], ["Si", 0.8333, 0.8333, 0.4573], ["Si", 0.6667, 1.0, 0.4573], ["Si", 0.8333, 0.3333, 0.4573], ["Si", 0.0, 0.6667, 0.4573], ["Si", 0.0, 0.1667, 0.4573], ["C", 0.1667, 0.6667, 0.4444], ["C", 0.3333, 0.0, 0.4444], ["C", 0.1667, 0.1667, 0.4444], ["C", 0.3333, 0.5, 0.4444], ["C", 0.5, 0.8333, 0.4444], ["C", 0.5, 0.3333, 0.4444], ["C", 0.6667, 0.6667, 0.4444], ["C", 0.8333, 0.0, 0.4444], ["C", 0.6667, 0.1667, 0.4444], ["C", 0.8333, 0.5, 0.4444], ["C", 0.0, 0.8333, 0.4444], ["C", 0.0, 0.3333, 0.4444], ["Si", 0.1667, 0.6667, 0.4058], ["Si", 0.3333, 0.0, 0.4058], ["Si", 0.1667, 0.1667, 0.4058], ["Si", 0.3333, 0.5, 0.4058], ["Si", 0.5, 0.8333, 0.4058], ["Si", 0.5, 0.3333, 0.4058], ["Si", 0.6667, 0.6667, 0.4058], ["Si", 0.8333, 0.0, 0.4058], ["Si", 0.6667, 0.1667, 0.4058], ["Si", 0.8333, 0.5, 0.4058], ["Si", 0.0, 0.8333, 0.4058], ["Si", 0.0, 0.3333, 0.4058], ["C", 1.0, 0.5, 0.393], ["C", 0.1667, 0.8333, 0.393], ["C", 0.0, 0.0, 0.393], ["C", 0.1667, 0.3333, 0.393], ["C", 0.3333, 0.6667, 0.393], ["C", 0.3333, 0.1667, 0.393], ["C", 0.5, 0.5, 0.393], ["C", 0.6667, 0.8333, 0.393], ["C", 0.5, 1.0, 0.393], ["C", 0.6667, 0.3333, 0.393], ["C", 0.8333, 0.6667, 0.393], ["C", 0.8333, 0.1667, 0.393], ["Si", 1.0, 0.5, 0.3543], ["Si", 0.1667, 0.8333, 0.3543], ["Si", 0.0, 0.0, 0.3543], ["Si", 0.1667, 0.3333, 0.3543], ["Si", 0.3333, 0.6667, 0.3543], ["Si", 0.3333, 0.1667, 0.3543], ["Si", 0.5, 0.5, 0.3543], ["Si", 0.6667, 0.8333, 0.3543], ["Si", 0.5, 1.0, 0.3543], ["Si", 0.6667, 0.3333, 0.3543], ["Si", 0.8333, 0.6667, 0.3543], ["Si", 0.8333, 0.1667, 0.3543], ["C", 0.1667, 0.6667, 0.3414], ["C", 0.3333, 0.0, 0.3414], ["C", 0.1667, 0.1667, 0.3414], ["C", 0.3333, 0.5, 0.3414], ["C", 0.5, 0.8333, 0.3414], ["C", 0.5, 0.3333, 0.3414], ["C", 0.6667, 0.6667, 0.3414], ["C", 0.8333, 0.0, 0.3414], ["C", 0.6667, 0.1667, 0.3414], ["C", 0.8333, 0.5, 0.3414], ["C", 0.0, 0.8333, 0.3414], ["C", 0.0, 0.3333, 0.3414], ["H", 0.1667, 0.6667, 0.3196], ["H", 0.3333, 0.0, 0.3196], ["H", 0.1667, 0.1667, 0.3196], ["H", 0.3333, 0.5, 0.3196], ["H", 0.5, 0.8333, 0.3196], ["H", 0.5, 0.3333, 0.3196], ["H", 0.6667, 0.6667, 0.3196], ["H", 0.8333, 0.0, 0.3196], ["H", 0.6667, 0.1667, 0.3196], ["H", 0.8333, 0.5, 0.3196], ["H", 0.0, 0.8333, 0.3196], ["H", 0.0, 0.3333, 0.3196], ["Si", 0.9971, 0.4987, 0.0007], ["Si", 0.1673, 0.8343, 0.9991], ["Si", 0.9949, 0.998, 0.9991], ["Si", 0.1672, 0.3328, 0.9994], ["Si", 0.3321, 0.6689, 0.9989], ["Si", 0.3316, 0.1654, 1.0], ["Si", 0.4996, 0.5001, 0.9993], ["Si", 0.6657, 0.8312, 0.9995], ["Si", 0.497, 0.9994, 0.9998], ["Si", 0.6689, 0.3342, 0.0009], ["Si", 0.8333, 0.6698, 0.9994], ["Si", 0.8316, 0.1687, 0.0003], ["C", 0.1643, 0.6653, 0.0125], ["C", 0.3321, 0.001, 0.0131], ["C", 0.1645, 0.1655, 0.0124], ["C", 0.3328, 0.5014, 0.0121], ["C", 0.4991, 0.8332, 0.0126], ["C", 0.5004, 0.3332, 0.0123], ["C", 0.6644, 0.6645, 0.013], ["C", 0.8305, 0.0014, 0.0127], ["C", 0.6647, 0.1659, 0.0132], ["C", 0.8329, 0.502, 0.0133], ["C", 0.0008, 0.8346, 0.0127], ["C", 0.0009, 0.3332, 0.0128], ["Si", 0.1662, 0.6664, 0.0511], ["Si", 0.3329, 0.0002, 0.0513], ["Si", 0.1659, 0.166, 0.0511], ["Si", 0.3334, 0.5007, 0.0509], ["Si", 0.4999, 0.8331, 0.051], ["Si", 0.5003, 0.3334, 0.0512], ["Si", 0.666, 0.6661, 0.0512], ["Si", 0.8327, 0.0003, 0.0511], ["Si", 0.666, 0.166, 0.0515], ["Si", 0.8334, 0.5009, 0.0516], ["Si", 0.0004, 0.8337, 0.051], ["Si", 0.0006, 0.3332, 0.0514], ["C", 0.1667, 0.5, 0.0642], ["C", 0.3333, 0.8333, 0.0642], ["C", 0.1667, 1.0, 0.0642], ["C", 0.3333, 0.3333, 0.0642], ["C", 0.5, 0.6667, 0.0642], ["C", 0.5, 0.1667, 0.0642], ["C", 0.6667, 0.5, 0.0642], ["C", 0.8333, 0.8333, 0.0642], ["C", 0.6667, 1.0, 0.0642], ["C", 0.8333, 0.3333, 0.0642], ["C", 0.0, 0.6667, 0.0642], ["C", 0.0, 0.1667, 0.0642], ["Si", 0.1667, 0.5, 0.1029], ["Si", 0.3333, 0.8333, 0.1029], ["Si", 0.1667, 1.0, 0.1029], ["Si", 0.3333, 0.3333, 0.1029], ["Si", 0.5, 0.6667, 0.1029], ["Si", 0.5, 0.1667, 0.1029], ["Si", 0.6667, 0.5, 0.1029], ["Si", 0.8333, 0.8333, 0.1029], ["Si", 0.6667, 1.0, 0.1029], ["Si", 0.8333, 0.3333, 0.1029], ["Si", 0.0, 0.6667, 0.1029], ["Si", 0.0, 0.1667, 0.1029], ["C", 0.1667, 0.6667, 0.1158], ["C", 0.3333, 0.0, 0.1158], ["C", 0.1667, 0.1667, 0.1158], ["C", 0.3333, 0.5, 0.1158], ["C", 0.5, 0.8333, 0.1158], ["C", 0.5, 0.3333, 0.1158], ["C", 0.6667, 0.6667, 0.1158], ["C", 0.8333, 0.0, 0.1158], ["C", 0.6667, 0.1667, 0.1158], ["C", 0.8333, 0.5, 0.1158], ["C", 0.0, 0.8333, 0.1158], ["C", 0.0, 0.3333, 0.1158], ["Si", 0.1667, 0.6667, 0.1544], ["Si", 0.3333, 0.0, 0.1544], ["Si", 0.1667, 0.1667, 0.1544], ["Si", 0.3333, 0.5, 0.1544], ["Si", 0.5, 0.8333, 0.1544], ["Si", 0.5, 0.3333, 0.1544], ["Si", 0.6667, 0.6667, 0.1544], ["Si", 0.8333, 0.0, 0.1544], ["Si", 0.6667, 0.1667, 0.1544], ["Si", 0.8333, 0.5, 0.1544], ["Si", 0.0, 0.8333, 0.1544], ["Si", 0.0, 0.3333, 0.1544], ["C", 1.0, 0.5, 0.1672], ["C", 0.1667, 0.8333, 0.1672], ["C", 0.0, 0.0, 0.1672], ["C", 0.1667, 0.3333, 0.1672], ["C", 0.3333, 0.6667, 0.1672], ["C", 0.3333, 0.1667, 0.1672], ["C", 0.5, 0.5, 0.1672], ["C", 0.6667, 0.8333, 0.1672], ["C", 0.5, 1.0, 0.1672], ["C", 0.6667, 0.3333, 0.1672], ["C", 0.8333, 0.6667, 0.1672], ["C", 0.8333, 0.1667, 0.1672], ["Si", 1.0, 0.5, 0.2059], ["Si", 0.1667, 0.8333, 0.2059], ["Si", 0.0, 0.0, 0.2059], ["Si", 0.1667, 0.3333, 0.2059], ["Si", 0.3333, 0.6667, 0.2059], ["Si", 0.3333, 0.1667, 0.2059], ["Si", 0.5, 0.5, 0.2059], ["Si", 0.6667, 0.8333, 0.2059], ["Si", 0.5, 1.0, 0.2059], ["Si", 0.6667, 0.3333, 0.2059], ["Si", 0.8333, 0.6667, 0.2059], ["Si", 0.8333, 0.1667, 0.2059], ["C", 0.1667, 0.6667, 0.2188], ["C", 0.3333, 0.0, 0.2188], ["C", 0.1667, 0.1667, 0.2188], ["C", 0.3333, 0.5, 0.2188], ["C", 0.5, 0.8333, 0.2188], ["C", 0.5, 0.3333, 0.2188], ["C", 0.6667, 0.6667, 0.2188], ["C", 0.8333, 0.0, 0.2188], ["C", 0.6667, 0.1667, 0.2188], ["C", 0.8333, 0.5, 0.2188], ["C", 0.0, 0.8333, 0.2188], ["C", 0.0, 0.3333, 0.2188], ["H", 0.1667, 0.6667, 0.2407], ["H", 0.3333, 0.0, 0.2407], ["H", 0.1667, 0.1667, 0.2407], ["H", 0.3333, 0.5, 0.2407], ["H", 0.5, 0.8333, 0.2407], ["H", 0.5, 0.3333, 0.2407], ["H", 0.6667, 0.6667, 0.2407], ["H", 0.8333, 0.0, 0.2407], ["H", 0.6667, 0.1667, 0.2407], ["H", 0.8333, 0.5, 0.2407], ["H", 0.0, 0.8333, 0.2407], ["H", 0.0, 0.3333, 0.2407], ["O", 0.1736, 0.1784, 0.8679], ["O", 0.183, 0.3313, 0.9657], ["O", 0.9688, 0.6761, 0.8949], ["O", 0.2534, 0.537, 0.6432], ["Ti", 0.331, 0.3266, 0.948], ["O", 0.8332, 0.6836, 0.9668], ["P", 0.3926, 0.5084, 0.8373], ["Ti", 0.8336, 0.6476, 0.6809], ["O", 0.3421, 0.6475, 0.5935], ["O", 0.8157, 0.6458, 0.5934], ["O", 0.1554, 0.1109, 0.6904], ["P", 0.7876, 0.0506, 0.7195], ["O", 0.9619, 0.5024, 0.5958], ["O", 0.9341, 0.8617, 0.6843], ["O", 0.8151, 0.6715, 0.8166], ["O", 0.8738, 0.6171, 0.6481], ["P", 0.5794, 0.3545, 0.7049], ["O", 0.4032, 0.3958, 0.8177], ["O", 0.9862, 0.9412, 0.8284], ["Ti", 0.2029, 0.035, 0.6128], ["O", 0.8641, 0.0886, 0.8612], ["P", 0.7592, 0.144, 0.8682], ["O", 0.5506, 0.4453, 0.7273], ["O", 0.681, 0.068, 0.8957], ["O", 0.8024, 0.8682, 0.7901], ["O", 0.3708, 0.4378, 0.8676], ["P", 0.832, 0.3375, 0.9537], ["O", 0.3719, 0.1496, 0.6413], ["O", 0.7621, 0.176, 0.7253], ["O", 0.2705, 0.8025, 0.7187], ["P", 0.8096, 0.6544, 0.8897], ["O", 0.4803, 0.4772, 0.9658], ["O", 0.0529, 0.0096, 0.7358], ["O", 0.5819, 0.8074, 0.8784], ["Ti", 0.5515, 0.7319, 0.6948], ["O", 0.3359, 0.1761, 0.5909], ["O", 0.5609, 0.6217, 0.8358], ["O", 0.4825, 0.9922, 0.9668], ["O", 0.6596, 0.6638, 0.6819], ["P", 0.3115, 0.6341, 0.668], ["O", 0.1886, 0.8751, 0.595], ["O", 0.1912, 0.8368, 0.9667], ["O", 0.3322, 0.1807, 0.9663], ["O", 0.4956, 0.8618, 0.9225], ["O", 0.4681, 0.3231, 0.6815], ["P", 0.9008, 0.8251, 0.8063], ["P", 0.6716, 0.0071, 0.607], ["O", 0.1218, 0.9291, 0.8781], ["P", 0.4658, 0.3095, 0.648], ["O", 0.6487, 0.3776, 0.8251], ["P", 0.3268, 0.2818, 0.8784], ["Ti", 0.3457, 0.8396, 0.9457], ["O", 0.8317, 0.1997, 0.9668], ["O", 0.1871, 0.6714, 0.6728], ["O", 0.6231, 0.3856, 0.6395], ["O", 0.1935, 0.2875, 0.7286], ["Ti", 0.8288, 0.8304, 0.9447], ["O", 0.6775, 0.8216, 0.967], ["P", 0.6132, 0.5916, 0.7442], ["P", 0.0945, 0.1451, 0.718], ["O", 0.3455, 0.5708, 0.693], ["Ti", 0.3329, 0.4873, 0.6128], ["O", 0.3875, 0.3906, 0.6398], ["P", 0.6238, 0.8973, 0.9031], ["P", 0.6319, 0.1764, 0.7498], ["O", 0.3306, 0.6841, 0.9657], ["Ti", 0.8019, 0.499, 0.6145], ["O", 0.759, 0.9156, 0.9185], ["O", 0.5398, 0.6711, 0.7333], ["O", 0.4471, 0.249, 0.8703], ["O", 0.8317, 0.3431, 0.9243], ["O", 0.8069, 0.1424, 0.5928], ["O", 0.8453, 0.7949, 0.8726], ["O", 0.044, 0.0201, 0.5932], ["O", 0.0058, 0.8422, 0.7826], ["O", 0.5469, 0.2135, 0.7175], ["O", 0.9445, 0.1243, 0.7059], ["Ti", 0.6494, 0.3131, 0.8584], ["O", 0.7982, 0.9763, 0.7453], ["O", 0.6949, 0.3359, 0.9674], ["O", 0.7325, 0.4517, 0.6949], ["O", 0.3253, 0.2978, 0.9098], ["O", 0.7277, 0.5131, 0.874], ["O", 0.97, 0.4724, 0.9673], ["O", 0.1884, 0.9008, 0.6791], ["O", 0.7796, 0.6903, 0.7388], ["Ti", 0.8922, 0.8748, 0.756], ["O", 0.5308, 0.0234, 0.7554], ["O", 0.0015, 0.6742, 0.7019], ["O", 0.0846, 0.9965, 0.6446], ["O", 0.2888, 0.5549, 0.8316], ["O", 0.6718, 0.87, 0.5934], ["O", 0.8239, 0.3099, 0.8713], ["O", 0.4901, 0.5064, 0.5924], ["O", 0.1845, 0.3475, 0.5931], ["O", 0.7418, 0.6586, 0.9163], ["O", 0.0173, 0.8886, 0.9241], ["P", 0.1646, 0.7603, 0.697], ["O", 0.9708, 0.987, 0.9666], ["O", 0.6326, 0.1236, 0.8489], ["Ti", 0.988, 0.9863, 0.8645], ["Ti", 0.607, 0.5147, 0.8122], ["O", 0.6774, 0.0143, 0.6364], ["O", 0.5914, 0.5464, 0.7738], ["O", 0.5341, 0.0041, 0.593], ["O", 0.4596, 0.7715, 0.6636], ["P", 0.0903, 0.8364, 0.9044], ["P", 0.0854, 0.9638, 0.6743], ["O", 0.6772, 0.3462, 0.5917], ["O", 0.2228, 0.8319, 0.9137], ["O", 0.6803, 0.9365, 0.7]]}, "structure_after_r2scan": {"lattice_angstrom": [[9.228, 5.328, 0.0], [-9.228, 5.328, 0.0], [0.0, 0.0, 48.918]], "sites_fractional": [["Si", 0.994, 0.5003, 0.5623], ["Si", 0.1704, 0.8375, 0.5613], ["Si", 0.0066, 0.003, 0.5608], ["Si", 0.1688, 0.3341, 0.5596], ["Si", 0.334, 0.6634, 0.561], ["Si", 0.3362, 0.1699, 0.5586], ["Si", 0.4984, 0.5007, 0.56], ["Si", 0.6675, 0.8373, 0.5601], ["Si", 0.5037, 0.0007, 0.5595], ["Si", 0.6671, 0.3342, 0.559], ["Si", 0.8314, 0.6644, 0.5603], ["Si", 0.8313, 0.1648, 0.5598], ["C", 0.1658, 0.6666, 0.5496], ["C", 0.3368, 0.001, 0.5473], ["C", 0.1678, 0.1681, 0.5465], ["C", 0.3327, 0.4995, 0.5462], ["C", 0.499, 0.8319, 0.5472], ["C", 0.5016, 0.336, 0.5468], ["C", 0.6668, 0.6695, 0.5483], ["C", 0.8372, 0.0009, 0.5477], ["C", 0.6674, 0.1672, 0.5466], ["C", 0.833, 0.5009, 0.5464], ["C", 0.0004, 0.8326, 0.5483], ["C", 0.9988, 0.3341, 0.5491], ["Si", 0.1662, 0.6666, 0.5098], ["Si", 0.3343, 0.9999, 0.5088], ["Si", 0.1667, 0.1671, 0.5085], ["Si", 0.3334, 0.5, 0.5085], ["Si", 0.4995, 0.8327, 0.5089], ["Si", 0.5003, 0.3341, 0.5086], ["Si", 0.6667, 0.6675, 0.5092], ["Si", 0.8346, 0.0002, 0.509], ["Si", 0.6668, 0.1669, 0.5085], ["Si", 0.8339, 0.5005, 0.5086], ["Si", 0.0001, 0.8331, 0.5093], ["Si", 0.9996, 0.3338, 0.5095], ["C", 0.1667, 0.5, 0.496], ["C", 0.3333, 0.8333, 0.496], ["C", 0.1667, 1.0, 0.496], ["C", 0.3333, 0.3333, 0.496], ["C", 0.5, 0.6667, 0.496], ["C", 0.5, 0.1667, 0.496], ["C", 0.6667, 0.5, 0.496], ["C", 0.8333, 0.8333, 0.496], ["C", 0.6667, 1.0, 0.496], ["C", 0.8333, 0.3333, 0.496], ["C", 0.0, 0.6667, 0.496], ["C", 0.0, 0.1667, 0.496], ["Si", 0.1667, 0.5, 0.4573], ["Si", 0.3333, 0.8333, 0.4573], ["Si", 0.1667, 1.0, 0.4573], ["Si", 0.3333, 0.3333, 0.4573], ["Si", 0.5, 0.6667, 0.4573], ["Si", 0.5, 0.1667, 0.4573], ["Si", 0.6667, 0.5, 0.4573], ["Si", 0.8333, 0.8333, 0.4573], ["Si", 0.6667, 1.0, 0.4573], ["Si", 0.8333, 0.3333, 0.4573], ["Si", 0.0, 0.6667, 0.4573], ["Si", 0.0, 0.1667, 0.4573], ["C", 0.1667, 0.6667, 0.4444], ["C", 0.3333, 0.0, 0.4444], ["C", 0.1667, 0.1667, 0.4444], ["C", 0.3333, 0.5, 0.4444], ["C", 0.5, 0.8333, 0.4444], ["C", 0.5, 0.3333, 0.4444], ["C", 0.6667, 0.6667, 0.4444], ["C", 0.8333, 0.0, 0.4444], ["C", 0.6667, 0.1667, 0.4444], ["C", 0.8333, 0.5, 0.4444], ["C", 0.0, 0.8333, 0.4444], ["C", 0.0, 0.3333, 0.4444], ["Si", 0.1667, 0.6667, 0.4058], ["Si", 0.3333, 0.0, 0.4058], ["Si", 0.1667, 0.1667, 0.4058], ["Si", 0.3333, 0.5, 0.4058], ["Si", 0.5, 0.8333, 0.4058], ["Si", 0.5, 0.3333, 0.4058], ["Si", 0.6667, 0.6667, 0.4058], ["Si", 0.8333, 0.0, 0.4058], ["Si", 0.6667, 0.1667, 0.4058], ["Si", 0.8333, 0.5, 0.4058], ["Si", 0.0, 0.8333, 0.4058], ["Si", 0.0, 0.3333, 0.4058], ["C", 1.0, 0.5, 0.393], ["C", 0.1667, 0.8333, 0.393], ["C", 0.0, 0.0, 0.393], ["C", 0.1667, 0.3333, 0.393], ["C", 0.3333, 0.6667, 0.393], ["C", 0.3333, 0.1667, 0.393], ["C", 0.5, 0.5, 0.393], ["C", 0.6667, 0.8333, 0.393], ["C", 0.5, 1.0, 0.393], ["C", 0.6667, 0.3333, 0.393], ["C", 0.8333, 0.6667, 0.393], ["C", 0.8333, 0.1667, 0.393], ["Si", 1.0, 0.5, 0.3543], ["Si", 0.1667, 0.8333, 0.3543], ["Si", 0.0, 0.0, 0.3543], ["Si", 0.1667, 0.3333, 0.3543], ["Si", 0.3333, 0.6667, 0.3543], ["Si", 0.3333, 0.1667, 0.3543], ["Si", 0.5, 0.5, 0.3543], ["Si", 0.6667, 0.8333, 0.3543], ["Si", 0.5, 1.0, 0.3543], ["Si", 0.6667, 0.3333, 0.3543], ["Si", 0.8333, 0.6667, 0.3543], ["Si", 0.8333, 0.1667, 0.3543], ["C", 0.1667, 0.6667, 0.3414], ["C", 0.3333, 0.0, 0.3414], ["C", 0.1667, 0.1667, 0.3414], ["C", 0.3333, 0.5, 0.3414], ["C", 0.5, 0.8333, 0.3414], ["C", 0.5, 0.3333, 0.3414], ["C", 0.6667, 0.6667, 0.3414], ["C", 0.8333, 0.0, 0.3414], ["C", 0.6667, 0.1667, 0.3414], ["C", 0.8333, 0.5, 0.3414], ["C", 0.0, 0.8333, 0.3414], ["C", 0.0, 0.3333, 0.3414], ["H", 0.1667, 0.6667, 0.3196], ["H", 0.3333, 0.0, 0.3196], ["H", 0.1667, 0.1667, 0.3196], ["H", 0.3333, 0.5, 0.3196], ["H", 0.5, 0.8333, 0.3196], ["H", 0.5, 0.3333, 0.3196], ["H", 0.6667, 0.6667, 0.3196], ["H", 0.8333, 0.0, 0.3196], ["H", 0.6667, 0.1667, 0.3196], ["H", 0.8333, 0.5, 0.3196], ["H", 0.0, 0.8333, 0.3196], ["H", 0.0, 0.3333, 0.3196], ["Si", 0.9968, 0.4976, 0.0007], ["Si", 0.1679, 0.8334, 0.9994], ["Si", 0.9959, 0.9971, 0.9992], ["Si", 0.1673, 0.3319, 0.9996], ["Si", 0.3324, 0.6676, 0.9992], ["Si", 0.332, 0.1649, 0.0003], ["Si", 0.4992, 0.4986, 0.9994], ["Si", 0.6669, 0.8308, 0.9994], ["Si", 0.4977, 0.9987, 0.0], ["Si", 0.6686, 0.3334, 0.001], ["Si", 0.8337, 0.6683, 0.9998], ["Si", 0.832, 0.1683, 0.0003], ["C", 0.1639, 0.6638, 0.0125], ["C", 0.332, 0.9999, 0.0132], ["C", 0.1641, 0.1641, 0.0126], ["C", 0.3327, 0.5003, 0.0122], ["C", 0.4997, 0.832, 0.0125], ["C", 0.5003, 0.3321, 0.0125], ["C", 0.6643, 0.6631, 0.013], ["C", 0.8307, 0.0008, 0.0125], ["C", 0.6644, 0.1647, 0.0133], ["C", 0.8327, 0.5007, 0.0134], ["C", 0.0008, 0.8332, 0.0128], ["C", 0.0009, 0.3323, 0.0128], ["Si", 0.1661, 0.6662, 0.0511], ["Si", 0.3332, 0.0003, 0.0514], ["Si", 0.166, 0.1659, 0.0511], ["Si", 0.3336, 0.5007, 0.051], ["Si", 0.5005, 0.8332, 0.051], ["Si", 0.5006, 0.3335, 0.0512], ["Si", 0.6661, 0.666, 0.0512], ["Si", 0.833, 0.0006, 0.0511], ["Si", 0.6661, 0.1659, 0.0515], ["Si", 0.8335, 0.501, 0.0515], ["Si", 0.0008, 0.8337, 0.0511], ["Si", 0.0009, 0.3333, 0.0513], ["C", 0.1667, 0.5, 0.0642], ["C", 0.3333, 0.8333, 0.0642], ["C", 0.1667, 1.0, 0.0642], ["C", 0.3333, 0.3333, 0.0642], ["C", 0.5, 0.6667, 0.0642], ["C", 0.5, 0.1667, 0.0642], ["C", 0.6667, 0.5, 0.0642], ["C", 0.8333, 0.8333, 0.0642], ["C", 0.6667, 1.0, 0.0642], ["C", 0.8333, 0.3333, 0.0642], ["C", 0.0, 0.6667, 0.0642], ["C", 0.0, 0.1667, 0.0642], ["Si", 0.1667, 0.5, 0.1029], ["Si", 0.3333, 0.8333, 0.1029], ["Si", 0.1667, 1.0, 0.1029], ["Si", 0.3333, 0.3333, 0.1029], ["Si", 0.5, 0.6667, 0.1029], ["Si", 0.5, 0.1667, 0.1029], ["Si", 0.6667, 0.5, 0.1029], ["Si", 0.8333, 0.8333, 0.1029], ["Si", 0.6667, 1.0, 0.1029], ["Si", 0.8333, 0.3333, 0.1029], ["Si", 0.0, 0.6667, 0.1029], ["Si", 0.0, 0.1667, 0.1029], ["C", 0.1667, 0.6667, 0.1158], ["C", 0.3333, 0.0, 0.1158], ["C", 0.1667, 0.1667, 0.1158], ["C", 0.3333, 0.5, 0.1158], ["C", 0.5, 0.8333, 0.1158], ["C", 0.5, 0.3333, 0.1158], ["C", 0.6667, 0.6667, 0.1158], ["C", 0.8333, 0.0, 0.1158], ["C", 0.6667, 0.1667, 0.1158], ["C", 0.8333, 0.5, 0.1158], ["C", 0.0, 0.8333, 0.1158], ["C", 0.0, 0.3333, 0.1158], ["Si", 0.1667, 0.6667, 0.1544], ["Si", 0.3333, 0.0, 0.1544], ["Si", 0.1667, 0.1667, 0.1544], ["Si", 0.3333, 0.5, 0.1544], ["Si", 0.5, 0.8333, 0.1544], ["Si", 0.5, 0.3333, 0.1544], ["Si", 0.6667, 0.6667, 0.1544], ["Si", 0.8333, 0.0, 0.1544], ["Si", 0.6667, 0.1667, 0.1544], ["Si", 0.8333, 0.5, 0.1544], ["Si", 0.0, 0.8333, 0.1544], ["Si", 0.0, 0.3333, 0.1544], ["C", 1.0, 0.5, 0.1672], ["C", 0.1667, 0.8333, 0.1672], ["C", 0.0, 0.0, 0.1672], ["C", 0.1667, 0.3333, 0.1672], ["C", 0.3333, 0.6667, 0.1672], ["C", 0.3333, 0.1667, 0.1672], ["C", 0.5, 0.5, 0.1672], ["C", 0.6667, 0.8333, 0.1672], ["C", 0.5, 1.0, 0.1672], ["C", 0.6667, 0.3333, 0.1672], ["C", 0.8333, 0.6667, 0.1672], ["C", 0.8333, 0.1667, 0.1672], ["Si", 1.0, 0.5, 0.2059], ["Si", 0.1667, 0.8333, 0.2059], ["Si", 0.0, 0.0, 0.2059], ["Si", 0.1667, 0.3333, 0.2059], ["Si", 0.3333, 0.6667, 0.2059], ["Si", 0.3333, 0.1667, 0.2059], ["Si", 0.5, 0.5, 0.2059], ["Si", 0.6667, 0.8333, 0.2059], ["Si", 0.5, 1.0, 0.2059], ["Si", 0.6667, 0.3333, 0.2059], ["Si", 0.8333, 0.6667, 0.2059], ["Si", 0.8333, 0.1667, 0.2059], ["C", 0.1667, 0.6667, 0.2188], ["C", 0.3333, 0.0, 0.2188], ["C", 0.1667, 0.1667, 0.2188], ["C", 0.3333, 0.5, 0.2188], ["C", 0.5, 0.8333, 0.2188], ["C", 0.5, 0.3333, 0.2188], ["C", 0.6667, 0.6667, 0.2188], ["C", 0.8333, 0.0, 0.2188], ["C", 0.6667, 0.1667, 0.2188], ["C", 0.8333, 0.5, 0.2188], ["C", 0.0, 0.8333, 0.2188], ["C", 0.0, 0.3333, 0.2188], ["H", 0.1667, 0.6667, 0.2407], ["H", 0.3333, 0.0, 0.2407], ["H", 0.1667, 0.1667, 0.2407], ["H", 0.3333, 0.5, 0.2407], ["H", 0.5, 0.8333, 0.2407], ["H", 0.5, 0.3333, 0.2407], ["H", 0.6667, 0.6667, 0.2407], ["H", 0.8333, 0.0, 0.2407], ["H", 0.6667, 0.1667, 0.2407], ["H", 0.8333, 0.5, 0.2407], ["H", 0.0, 0.8333, 0.2407], ["H", 0.0, 0.3333, 0.2407], ["O", 0.1759, 0.1698, 0.868], ["O", 0.1828, 0.3284, 0.966], ["O", 0.9691, 0.6689, 0.8954], ["O", 0.2191, 0.5101, 0.6425], ["Ti", 0.3308, 0.3238, 0.9485], ["O", 0.8345, 0.6801, 0.967], ["P", 0.3879, 0.4991, 0.8388], ["Ti", 0.8241, 0.6095, 0.6808], ["O", 0.3371, 0.6434, 0.5939], ["O", 0.8167, 0.642, 0.5938], ["O", 0.1202, 0.0818, 0.6868], ["P", 0.7575, 0.0051, 0.7174], ["O", 0.9618, 0.4964, 0.5954], ["O", 0.9171, 0.8224, 0.685], ["O", 0.8072, 0.6638, 0.8168], ["O", 0.8729, 0.5879, 0.6486], ["P", 0.5636, 0.3316, 0.7052], ["O", 0.3972, 0.3862, 0.8191], ["O", 0.9909, 0.931, 0.8273], ["Ti", 0.1935, 0.0212, 0.6123], ["O", 0.866, 0.0817, 0.861], ["P", 0.7636, 0.1395, 0.8679], ["O", 0.544, 0.4128, 0.7304], ["O", 0.6845, 0.065, 0.8956], ["O", 0.8053, 0.8649, 0.7895], ["O", 0.3714, 0.4299, 0.8691], ["P", 0.8303, 0.3358, 0.9537], ["O", 0.3512, 0.1441, 0.6424], ["O", 0.715, 0.1238, 0.7217], ["O", 0.247, 0.7482, 0.723], ["P", 0.8106, 0.6479, 0.8899], ["O", 0.4799, 0.4752, 0.9659], ["O", 0.0347, 0.9932, 0.734], ["O", 0.5866, 0.802, 0.8798], ["Ti", 0.5317, 0.6849, 0.6922], ["O", 0.3315, 0.1663, 0.5916], ["O", 0.5559, 0.6124, 0.8369], ["O", 0.4814, 0.9893, 0.967], ["O", 0.6437, 0.6167, 0.6825], ["P", 0.2938, 0.609, 0.6662], ["O", 0.1852, 0.8671, 0.5946], ["O", 0.1915, 0.8349, 0.9669], ["O", 0.3321, 0.1786, 0.9667], ["O", 0.4992, 0.861, 0.9227], ["O", 0.452, 0.3058, 0.6831], ["P", 0.8985, 0.8153, 0.806], ["P", 0.6678, 0.0032, 0.6071], ["O", 0.1232, 0.9197, 0.8777], ["P", 0.4531, 0.3032, 0.648], ["O", 0.6475, 0.3702, 0.8254], ["P", 0.3278, 0.2731, 0.8791], ["Ti", 0.3437, 0.8364, 0.9465], ["O", 0.8308, 0.1985, 0.9668], ["O", 0.1957, 0.6784, 0.6724], ["O", 0.6106, 0.3734, 0.6409], ["O", 0.1678, 0.2673, 0.7239], ["Ti", 0.8322, 0.8256, 0.9454], ["O", 0.6801, 0.8181, 0.9669], ["P", 0.6002, 0.567, 0.7446], ["P", 0.0692, 0.1222, 0.7146], ["O", 0.3212, 0.5446, 0.692], ["Ti", 0.3269, 0.4837, 0.6123], ["O", 0.3827, 0.3939, 0.6418], ["P", 0.6284, 0.8976, 0.9041], ["P", 0.5975, 0.1367, 0.7424], ["O", 0.3304, 0.6822, 0.9659], ["Ti", 0.8033, 0.4914, 0.6131], ["O", 0.7639, 0.9152, 0.9188], ["O", 0.52, 0.6342, 0.7316], ["O", 0.4492, 0.2418, 0.8709], ["O", 0.8281, 0.34, 0.9243], ["O", 0.804, 0.1388, 0.5934], ["O", 0.8473, 0.7876, 0.8723], ["O", 0.0375, 0.0133, 0.594], ["O", 0.9951, 0.8204, 0.7815], ["O", 0.5174, 0.179, 0.717], ["O", 0.9129, 0.0955, 0.7045], ["Ti", 0.6503, 0.3055, 0.8587], ["O", 0.7709, 0.9421, 0.7442], ["O", 0.6939, 0.3342, 0.9675], ["O", 0.7193, 0.4125, 0.6966], ["O", 0.3239, 0.285, 0.9105], ["O", 0.7281, 0.5059, 0.8744], ["O", 0.9684, 0.4705, 0.9672], ["O", 0.1793, 0.8866, 0.6895], ["O", 0.7663, 0.6663, 0.7395], ["Ti", 0.8843, 0.854, 0.7551], ["O", 0.4928, 0.9969, 0.7545], ["O", 0.9892, 0.635, 0.702], ["O", 0.0829, 0.9298, 0.6453], ["O", 0.2826, 0.5444, 0.8339], ["O", 0.6688, 0.8665, 0.5938], ["O", 0.8284, 0.305, 0.8712], ["O", 0.4856, 0.5004, 0.593], ["O", 0.1816, 0.3414, 0.5932], ["O", 0.7436, 0.6549, 0.9163], ["O", 0.0204, 0.8851, 0.9237], ["P", 0.154, 0.7302, 0.7], ["O", 0.9723, 0.9821, 0.9667], ["O", 0.6359, 0.1183, 0.8489], ["Ti", 0.9924, 0.9771, 0.8639], ["Ti", 0.6006, 0.5037, 0.8131], ["O", 0.6707, 0.008, 0.6366], ["O", 0.5768, 0.5322, 0.7747], ["O", 0.5311, 0.0012, 0.5932], ["O", 0.4516, 0.727, 0.6597], ["P", 0.0915, 0.8296, 0.9043], ["P", 0.0703, 0.925, 0.6755], ["O", 0.6729, 0.3396, 0.5921], ["O", 0.2233, 0.8246, 0.9138], ["O", 0.655, 0.8907, 0.698]]}, "definitions": "The barrier for holes is the channel's valence edge less the insulator's, and that for electrons is the insulator's conduction edge less the channel's. By our own rule, the glass's valence edge passes over one filled level for every 20 anions, which in oxides usually puts it 0.2 to 0.7 eV under the highest, and with nitrogen can put it further. Its conduction edge passes over up to as many empty levels that are spread over fewer than ten atoms.", "notes_on_the_results": {"known_limit": "Against 12 measured cases on GaN and SiC, ten of this method's conduction edges were within about 0.8 eV, as often high as low. MgO's was about 3 eV too low, and that of an oxide of Al and Ti 1.5 eV too high. So a change in the barrier for electrons between insulators was no better than predicting none. "}, "run_times": ["r²SCAN and HSE06 on the channel's crystal (8 atoms): 8 s on 16 vCPUs (Intel Xeon).", "melt, quench and vibrations of the glass with PET-MAD, 6 runs (109 atoms): 1,399 to 1,584 s each on 4 vCPUs (AMD EPYC, Intel Xeon).", "r²SCAN relaxation of the glass in the DFT code, 6 runs (109 atoms): 301 to 1,093 s each on 16 vCPUs (AMD EPYC, Intel Xeon).", "levels of the glass in the DFT code, once with HSE06 and twice with dielectric-dependent PBE0, 6 runs (109 atoms): 375 to 1,435 s each on 16 vCPUs (AMD EPYC, Intel Xeon).", "melt and quench of the insulator on the channel with PET-MAD, 10 runs (279 atoms): 791 to 1,833 s each on 16 vCPUs (AMD EPYC, Intel Xeon).", "r²SCAN relaxation of the stack in the DFT code, 10 runs (375 atoms): 263 to 806 s each on 16 vCPUs (AMD EPYC, Intel Xeon)."]}